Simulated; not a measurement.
{"conductor": "Cu (fcc)", "grain_boundary": "asymmetric 52.2° boundary (3 -4 0)/(2 -11 10) (Σ75)", "guest": "H", "series": ["One H atom in each repeat of the asymmetric 52.2° boundary (3 -4 0)/(2 -11 10) (Σ75) of Cu (fcc)"], "method_of_the_energies": "Plane-wave PAW DFT in our DFT code, at 0 K, without vibrations or spin–orbit coupling. The periodic cell has 251 atoms, and two boundaries about 15 Å apart, which an inversion makes alike. r²SCAN relaxed its atoms (to 0.015 eV/Å, on a coarser mesh, and without the program's test for saddles) and its third vector. The energies are single points on a mesh of 20 k-points in the whole zone, in a single layer along the normal, with a Gaussian smearing of 0.15 eV extrapolated to none, and with the search for lower electronic states on. Those in PBEsol and RPBE are on r²SCAN's structures, scaled evenly to each method's own bulk volume. The plane waves fade out smoothly around 540 eV in r²SCAN, 510 eV in PBEsol and 510 eV in RPBE. The segregation energy is the cost of moving the guest to the boundary from the perfect crystal, so a negative one favours the boundary. In the perfect crystal the guest has the lowest of 3 forms that r²SCAN relaxed, in holes that a learned potential proposed or in an atom's place. That cell is fixed, and has 144 sites and 78 k-points. Any of the host's atoms that are gained or lost count at the bulk's energy. The clean boundary has the same cutoffs and k-points.", "method_of_the_resistance": "Landauer transmission at zero bias between two semi-infinite perfect crystals, from plane-wave PAW DFT in our DFT code, in r²SCAN, PBEsol and LAK (the meta-GGA of Lebeda, Aschebrock and Kümmel), all on one structure. The junction's potential comes from a slab of 379 atoms, with about 15 Å or more of each crystal, k-points that span 38 Å or more, a Gaussian smearing of 0.1 eV and no search for lower electronic states. Each crystal's potential comes from a bulk run of its own. The plane waves fade out smoothly around 540 eV in r²SCAN, 510 eV in PBEsol and 570 eV in LAK. The conductance per area, G, is averaged over the electrons' energies at 300 K, with the atoms at rest, and is summed over 62 inequivalent k-points in r²SCAN, on a fixed mesh of 12×10. With G₁ and G₂ the perfect crystals' ballistic conductances, the specific resistance is 1/G − (1/G₁ + 1/G₂)/2, a formula that takes the arriving electrons' directions to be randomised. 1 fΩ m² is 10⁻¹⁵ Ω m². The junction is one boundary of the periodic cell, cut midway to the next on each side, and not relaxed again. The program's second, refined self-consistent run was left out.", "structure_found_by": "The clean boundary is the lowest that r²SCAN relaxed after a search on learned potentials. The learned potential PET-MAD relaxed one H atom in each of 176 of the boundary's holes, which gave 151 unlike sites that lie within 4 Å of its plane and beside a disturbed atom. This series takes that potential's three lowest, and others spread evenly over its ranks. This one was number 1 from the lowest, and r²SCAN relaxed it, with no annealing. The guests repeat with the cell.", "tests": "For three lone O and C atoms at such boundaries in Ru and Cu, finer meshes at the boundary changed the segregation energy by at most 0.025 eV (2.5%). A finer sum over k-points, with 15 Å of each crystal in place of 11, changed the added resistance by at most 3% of itself. Thicker grains weren't tested with a guest. Without one, grains about 1.7 times as thick changed the resistance by 7% in MoSi2, by 4% in Cu and by under 2% in seven other conductors. On 15 ordered grain boundaries in 11 conductors, 25 Å of each crystal in the slab changed the resistance by at most 0.5%. As a second code, SIESTA with TBtrans repeated 21 of our smaller general boundaries and faults in PBEsol, on the same structures and by the same formula. Of those, 9 had guests, and all were drawn at random. Our DFT code's whole resistance differed from SIESTA's by a median 0.9%, and by at most 19%.", "lab_check": "We found no usable measurement of what a known amount of an impurity adds to a boundary's resistance. On elemental metals' clean boundaries this method missed its lab check, as in earlier studies, since real polycrystals resisted up to several times as much. These energies haven't been compared with measurements.", "geometry": {"chosen": "At random, from the boundaries with unlike planes on the two sides that fit a small periodic cell, are turned by over 15° and lie over 10° from a symmetric one, leaving out those near Σ3 to Σ11. It stands for a general boundary, but isn't a draw from a real film's.", "lower grain": {"plane": "(3 -4 0)", "along_x": "[4 3 1]"}, "upper grain": {"plane": "(2 -11 10)", "along_x": "[5 0 -1]"}, "disorientation_deg": 52.2, "that_smallest_equivalent_rotation's_axis_from_the_boundary's_normal_deg": 90, "sigma": 75, "largest_strain_of_either_grain_in_the_plane_percent": 0.0, "r²SCAN_lattice_constants_A": [3.576, 3.576, 3.576]}, "doubts": ["Some of these results are doubtful; see the notes after them."], "guests_per_nm2": 1.04, "segregation_energy_eV": {"r²SCAN": -0.31, "PBEsol": -0.23, "RPBE": -0.24}, "resistance": {"r²SCAN": {"specific_resistance_fOhm_m2": 0.208, "conductance_per_fOhm_m2": 0.94, "perfect_crystal's_ballistic_conductance_per_fOhm_m2": 1.17, "percent_of_channels_reflected": 19.5, "percent_that_must_reflect_for_want_of_a_channel_at_the_same_wavevector_of_this_cell": 3.0, "change_in_the_resistance_on_every_other_k_point_percent": 0.3}, "PBEsol": {"specific_resistance_fOhm_m2": 0.204, "conductance_per_fOhm_m2": 0.944, "perfect_crystal's_ballistic_conductance_per_fOhm_m2": 1.17, "percent_of_channels_reflected": 19.2, "percent_that_must_reflect_for_want_of_a_channel_at_the_same_wavevector_of_this_cell": 3.0, "change_in_the_resistance_on_every_other_k_point_percent": 0.3}, "LAK": {"specific_resistance_fOhm_m2": 0.215, "conductance_per_fOhm_m2": 0.9322, "perfect_crystal's_ballistic_conductance_per_fOhm_m2": 1.17, "percent_of_channels_reflected": 20.1, "percent_that_must_reflect_for_want_of_a_channel_at_the_same_wavevector_of_this_cell": 3.0, "change_in_the_resistance_on_every_other_k_point_percent": -0.1}}, "its_range_across_methods_as_percent_of_their_mean": 5.5, "resistivity_that_one_such_boundary_across_a_line_every_10_nm_would_add_uOhm_cm": {"r²SCAN": 2.08, "PBEsol": 2.04, "LAK": 2.15}, "the_clean_boundary": {"r²SCAN_energy_J_m2": 0.93, "specific_resistance_fOhm_m2": {"r²SCAN": 0.196, "PBEsol": 0.195, "LAK": 0.202}}, "added_resistance": {"fOhm_m2": {"r²SCAN": 0.012, "PBEsol": 0.009, "LAK": 0.013}, "as_percent_of_the_clean": {"r²SCAN": 6.0, "PBEsol": 4.5, "LAK": 6.7}, "agreement": "Every method has the resistance rise.", "fOhm_m2_on_every_other_k_point": {"r²SCAN": 0.01, "PBEsol": 0.007, "LAK": 0.012}}, "the_boundary": {"about": "In r²SCAN, against the perfect crystal with as many atoms. An atom is disturbed if its dozen or so nearest neighbours lie, as a root mean square, over 0.25 Å from their places on either side. Those counts, the distances and the holes are of the host's atoms alone. A guest's neighbours reach to 1.25 times its shortest bond to another element, allowing for the atoms' sizes.", "guests": [{"height_over_the_boundary's_plane_A": 0.2, "neighbours_A": [["Cu", 1.72], ["Cu", 1.73], ["Cu", 1.74], ["Cu", 1.74]], "Voronoi_volume_A3": 8.4, "Bader_charge_e": -0.3}], "the_guest_in_the_bulk": {"sort": "an added atom", "neighbours_A": [["Cu", 1.83], ["Cu", 1.83], ["Cu", 1.83], ["Cu", 1.83], ["Cu", 1.83], ["Cu", 1.83]], "Voronoi_volume_A3": 6.1, "Bader_charge_e": -0.28}, "farthest_that_a_host_atom_moved_A": 1.11, "with_the_guests": {"repeat's_area_A2": 95.9, "excess_volume_A3_per_A2": 0.23, "disturbed_atoms_per_nm2": 39.6, "thickness_of_their_layer_A": 6.4, "change_in_pairs_within_3.05_A_per_nm2": {"Cu–Cu": -12.5}, "shortest_distances_A": {"Cu–Cu": {"here": 2.27, "in_the_bulk": 2.53}}, "roomiest_hole's_distance_to_its_atoms_A": {"here": 2.01, "in_the_bulk": 1.79}}, "clean": {"repeat's_area_A2": 95.9, "excess_volume_A3_per_A2": 0.21, "disturbed_atoms_per_nm2": 38.6, "thickness_of_their_layer_A": 5.9, "change_in_pairs_within_3.05_A_per_nm2": {"Cu–Cu": -10.4}, "shortest_distances_A": {"Cu–Cu": {"here": 2.29, "in_the_bulk": 2.53}}, "roomiest_hole's_distance_to_its_atoms_A": {"here": 2.0, "in_the_bulk": 1.79}}}, "structure": {"repeat_in_the_plane_A": [[9.1162, 0.0, 0.0], [2.1037, 10.5187, 0.0]], "lower_crystal": {"fills_the_heights_below_A": -0.179, "vectors_A": [[0.7012, 3.5062, 0.0], [-8.415, 3.5062, 0.0], [-2.4544, 0.4909, 0.3576]], "atoms_A": [["Cu", 9.817, 3.506, 0.0]]}, "atoms_between_A": [["Cu", 0.696, 3.503, -0.009], ["Cu", 0.0, 0.0, 0.0], ["Cu", 1.407, 7.015, 0.009], ["Cu", 8.064, 7.503, 0.357], ["Cu", 6.658, 0.49, 0.363], ["Cu", 7.363, 3.999, 0.365], ["Cu", 5.61, 7.992, 0.712], ["Cu", 4.2, 0.98, 0.712], ["Cu", 4.908, 4.493, 0.719], ["Cu", 2.451, 4.984, 1.056], ["Cu", 1.746, 1.468, 1.067], ["Cu", 3.152, 8.487, 1.072], ["Cu", 8.402, 1.96, 1.428], ["Cu", 9.809, 8.975, 1.437], ["Cu", 9.12, 5.481, 1.439], ["Cu", 5.952, 2.461, 1.78], ["Cu", 6.663, 5.968, 1.789], ["Cu", 7.351, 9.458, 1.788], ["Cu", 4.202, 6.462, 2.131], ["Cu", 3.501, 2.95, 2.147], ["Cu", 4.895, 9.946, 2.148], ["Cu", 1.04, 3.44, 2.467], ["Cu", 2.435, 10.44, 2.495], ["Cu", 1.748, 6.958, 2.514], ["Cu", 7.716, 3.95, 2.86], ["Cu", 6.984, 0.405, 2.873], ["Cu", 8.41, 7.438, 2.873], ["Cu", 4.536, 0.902, 3.192], ["Cu", 5.946, 7.918, 3.219], ["Cu", 5.256, 4.444, 3.227], ["Cu", 2.792, 4.934, 3.535], ["Cu", 2.095, 1.385, 3.562], ["Cu", 3.485, 8.412, 3.587], ["Cu", 8.729, 1.884, 3.901], ["Cu", 9.474, 5.436, 3.955], ["Cu", 10.144, 8.901, 3.958], ["Cu", 6.295, 2.411, 4.244], ["Cu", 7.678, 9.357, 4.305], ["Cu", 7.015, 5.923, 4.31], ["Cu", 4.532, 6.404, 4.634], ["Cu", 3.859, 2.895, 4.654], ["Cu", 5.228, 9.845, 4.669], ["Cu", 1.37, 3.361, 4.891], ["Cu", 2.767, 10.362, 4.976], ["Cu", 2.087, 6.911, 5.068], ["Cu", 8.077, 3.908, 5.35], ["Cu", 7.301, 0.315, 5.386], ["Cu", 8.762, 7.379, 5.419], ["Cu", 4.862, 0.832, 5.61], ["Cu", 5.632, 4.425, 5.757], ["Cu", 6.247, 7.824, 5.767], ["Cu", 3.097, 4.844, 5.97], ["Cu", 2.476, 1.295, 6.047], ["Cu", 3.801, 8.346, 6.154], ["Cu", 9.051, 1.791, 6.352], ["Cu", 9.829, 5.384, 6.516], ["Cu", 10.442, 8.879, 6.525], ["Cu", 6.633, 2.357, 6.647], ["Cu", 7.964, 9.261, 6.853], ["Cu", 7.408, 5.888, 6.855], ["Cu", 4.695, 6.274, 7.129], ["Cu", 4.27, 2.943, 7.206], ["Cu", 1.653, 3.196, 7.241], ["Cu", 5.527, 9.77, 7.262], ["Cu", 3.11, 10.347, 7.406], ["Cu", 2.33, 6.973, 7.721], ["Cu", 8.357, 3.717, 7.817], ["Cu", 5.214, 0.756, 7.922], ["Cu", 7.648, 0.405, 7.924], ["Cu", 8.995, 7.439, 8.068], ["Cu", 6.306, 7.636, 8.284], ["Cu", 2.982, 4.717, 8.376], ["Cu", 6.088, 4.729, 8.487], ["Cu", 2.891, 1.375, 8.557], ["Cu", 3.998, 8.486, 8.92], ["Cu", 9.802, 5.316, 9.022], ["Cu", 6.582, 2.421, 9.025], ["Cu", 10.566, 8.989, 9.186], ["H", 8.484, 0.185, 9.431], ["Cu", 1.036, 2.862, 9.463], ["Cu", 7.678, 9.213, 9.514], ["Cu", 4.372, 6.149, 9.566], ["Cu", 1.082, 0.209, 9.717], ["Cu", 4.444, 3.409, 9.788], ["Cu", 7.689, 6.417, 9.866], ["Cu", 4.892, 1.035, 10.154], ["Cu", 8.024, 4.012, 10.246], ["Cu", 2.123, 6.935, 10.264], ["Cu", 8.348, 1.564, 10.455], ["Cu", 5.273, 10.023, 10.65], ["Cu", 2.444, 4.515, 10.739], ["Cu", 5.737, 7.653, 10.785], ["Cu", 2.741, 1.977, 10.96], ["Cu", 5.936, 5.047, 11.091], ["Cu", 9.169, 8.062, 11.165], ["Cu", 6.718, 0.045, 11.337], ["Cu", 6.286, 2.594, 11.439], ["Cu", 9.456, 5.583, 11.528], ["Cu", 3.443, 8.635, 11.557], ["Cu", 0.664, 3.099, 11.874], ["Cu", 3.867, 6.135, 11.982], ["Cu", 1.01, 0.622, 12.02], ["Cu", 7.063, 9.156, 12.194], ["Cu", 4.174, 3.608, 12.294], ["Cu", 7.372, 6.629, 12.393], ["Cu", 4.543, 1.122, 12.477], ["Cu", 7.692, 4.152, 12.744], ["Cu", 10.517, 9.61, 12.755], ["Cu", 1.766, 7.146, 12.816], ["Cu", 8.034, 1.636, 12.921], ["Cu", 2.085, 4.658, 13.188], ["Cu", 4.917, 10.138, 13.24], ["Cu", 5.274, 7.681, 13.276], ["Cu", 2.433, 2.167, 13.434], ["Cu", 5.593, 5.174, 13.598], ["Cu", 8.774, 8.17, 13.752], ["Cu", 6.322, 0.163, 13.835], ["Cu", 5.938, 2.69, 13.894], ["Cu", 9.111, 5.688, 14.039], ["Cu", 3.169, 8.697, 14.212], ["Cu", 9.437, 3.195, 14.352], ["Cu", 0.677, 0.694, 14.413], ["Cu", 3.51, 6.208, 14.469], ["Cu", 6.672, 9.216, 14.732], ["Cu", 3.832, 3.72, 14.805], ["Cu", 4.195, 1.221, 14.895], ["Cu", 7.015, 6.716, 14.904]], "upper_crystal": {"fills_the_heights_above_A": 15.074, "vectors_A": [[9.1162, 0.0, 0.0], [2.1037, 10.5187, 0.0], [0.3506, -2.5011, 0.1192]], "atoms_A": [["Cu", 7.006, 6.724, 15.014]]}}, "notes_on_the_results": {"doubts": ["Atoms in the middle between the two boundaries lie up to 0.2 Å from the crystal's sites, so the junction is strained where it meets the perfect crystals, and a longer cell may give other values.", "In r²SCAN, PBEsol and LAK: a crystal's potential in the slab strays from its bulk's by over 0.15 eV somewhere, so the slab may be too short."]}, "run_times": ["relaxations of the guest in the boundary's holes, on the learned potential PET-MAD (251 atoms): 463 s on 32 vCPUs (Intel Xeon).", "r²SCAN relaxation of the boundary with its guest, in our DFT code (251 atoms): 20 s on one H100.", "r²SCAN single points of the grains' perfect crystals, in our DFT code, 2 runs (1 atoms): 8 to 14 s each on one H200.", "r²SCAN relaxation of the clean boundary, in our DFT code (249 atoms): 11 s on one H200.", "relaxations of the guest in the perfect crystal's holes, on the learned potential PET-MAD (145 atoms): 55 s on 32 vCPUs (Intel Xeon).", "r²SCAN relaxation of the guest in the perfect crystal, in our DFT code, 3 runs (144 to 145 atoms): 13 to 20 s each on one H200.", "r²SCAN single point of the perfect supercell, in our DFT code (144 atoms): 45 s on 16 vCPUs (AMD EPYC).", "r²SCAN single point of the guest in the perfect crystal, in our DFT code (145 atoms): 87 s on one H200.", "r²SCAN single point of the perfect supercell, in our DFT code (144 atoms): 127 s on one H200.", "PBEsol relaxation of the bulk, in our DFT code (1 atoms): 6 s on 16 vCPUs (AMD EPYC).", "PBEsol single point of the guest in the perfect crystal, in our DFT code (145 atoms): 83 s on one H200.", "PBEsol single point of the perfect supercell, in our DFT code (144 atoms): 35 s on one H200.", "RPBE relaxation of the bulk, in our DFT code (1 atoms): 6 s on 16 vCPUs (AMD EPYC).", "RPBE single point of the guest in the perfect crystal, in our DFT code (145 atoms): 66 s on one H200.", "RPBE single point of the perfect supercell, in our DFT code (144 atoms): 41 s on one H200.", "r²SCAN single point of the bicrystal with its guests, in our DFT code (251 atoms): 122 s on one H100.", "PBEsol single point of the bicrystal with its guests, in our DFT code (251 atoms): 48 s on one H100.", "PBEsol single points of the grains' perfect crystals, in our DFT code (1 atoms): 14 s on one H200.", "RPBE single point of the bicrystal with its guests, in our DFT code (251 atoms): 44 s on one H100.", "RPBE single points of the grains' perfect crystals, in our DFT code (1 atoms): 12 s on one H200.", "r²SCAN single point of the bicrystal, in our DFT code (249 atoms): 128 s on one H200.", "PBEsol single point of the bicrystal, in our DFT code (249 atoms): 43 s on one H200.", "RPBE single point of the bicrystal, in our DFT code (249 atoms): 45 s on one H200.", "r²SCAN transmission in our DFT code (379 atoms): 263 s on one H100.", "PBEsol transmission in our DFT code (379 atoms): 237 s on one H100.", "LAK transmission in our DFT code (379 atoms): 295 s on one H100.", "r²SCAN transmission in our DFT code (378 atoms): 236 s on one H200.", "PBEsol transmission in our DFT code (378 atoms): 226 s on one H200.", "LAK transmission in our DFT code (378 atoms): 264 s on one H200.", "r²SCAN relaxation of the boundary with its guests taken out again, in our DFT code (249 atoms): 25 s on one H100."]}